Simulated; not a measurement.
{"material": "amorphous In₀.₈Si₀.₂O₁.₆ on Si", "family": "amorphous insulators on silicon, germanium and other cubic channels", "design": {"channel": "Si", "host": "In", "guest": "Si", "share": 0.2, "nitrogen": 0}, "what": "one periodic stack of amorphous In₀.₈Si₀.₂O₁.₆ and Si(001), with two interfaces", "formula": "In40O96Si98", "method": "A stack is periodic, with two abrupt interfaces on Si(001), and has no native oxide, interlayer, hydrogen or fixed charge. The insulator has just enough extra anions to take the electrons of the faces' cut bonds. The insulator was melted and quenched between the faces by the learned potential PET-MAD, with every mass set to 25 u, under restraints that keep the channel whole, its back bonds free of anions, the anions apart and the film unpolarised. Then r²SCAN relaxed it for up to about eight steps at one k-point, with the channel's inner planes held, and lined up the two sides by the potentials at their atoms. The insulator's edges are medians over 6 cells of the glass alone, which PET-MAD quenched and r²SCAN relaxed. They are from PBE0 with 1/ε∞ of exact exchange, in one snapshot of PET-MAD's zero-point and 300 K vibrations. The channel's edges are HSE06's at r²SCAN's lattice, with the valence edge raised as spin–orbit coupling raises r²SCAN's. The code is our DFT code, but for the channel's lattice and spin–orbit shift and the glass's ε∞, which are VASP's.", "check_against_measurements": {"summary": "This method failed its check, against internal photoemission from one group on 12 channels and photoemission from seven groups on silicon. Between channels, a change in the insulator's conduction edge over the channel's valence edge was 0.68 eV off (root mean square), where 0.5 was allowed and predicting no change gives 0.70. A change of insulator was 0.69 eV off for electrons, against 0.64, and 0.87 for holes, against 0.92. Without silica, both were about twice as far off as predicting no change. Against internal photoemission, the conduction edges of insulators other than silica lay 0.5 eV too low on silicon, on average, and 0.5 eV too high on germanium. Barriers for holes were 0.7 eV too high on average, and Al₂O₃'s and HfO₂'s on silicon 0.9 to 2.3 eV too high. Nine of the alloy channels weren't compared, SiGe among them. The channel's gap, which the barrier for electrons subtracts, is unchecked, as are the density, the permittivity and the bonds.", "properties": {}}, "caveats": ["The potential feels no long-range field, and it sets where the ions near the interface end up, and so the interface's dipole. Melting eight pairs again in r²SCAN moved their mean barriers by up to 0.7 eV, and the standard errors leave that out.", "A stack has a gap if r²SCAN gives it over 0.3 eV at its one k-point. The others are averaged in, and the mean is unsound if they are the majority.", "By our own rule, a cell is partly crystallised if its cations' strongest Bragg peak is over half a perfect crystal's. Glassy ones have 0.15 to 0.4 of it, and some lie between.", "The hybrid's gaps of these glasses can miss those of real films by about 2 eV either way. Silica's is 9.9 eV against a measured 8.9 (Afanas'ev and Stesmans, 2000)."], "this_stack": {"electron_barrier_ev": null, "hole_barrier_ev": null, "r2scan_gap_at_one_k_point_ev": 0.032}, "mean_of_all_stacks": {"electron_barrier_ev": null, "hole_barrier_ev": null, "percent_with_a_gap": 20.0}, "partly_crystallised": false, "strongest_bragg_peak_of_the_cations": 0.188, "mean_atom_of_the_channel_faces": {"bonds_to_insulator_anions": 2.125, "bonds_to_insulator_cations": 0.0, "bonds_along_the_face": 0.0, "share_with_under_four_bonds": 0.0}, "largest_force_left_ev_angstrom": 0.031, "quench_ps": 13.8, "structure_from_learned_potential": {"lattice_angstrom": [[10.88, 0.0, 0.0], [0.0, 10.88, 0.0], [0.0, 0.0, 32.18]], "sites_fractional": [["Si", 0.968, 0.9921, 0.4217], ["Si", 0.276, 0.2835, 0.428], ["Si", 0.986, 0.5387, 0.4311], ["Si", 0.2215, 0.7152, 0.4237], ["Si", 0.5155, 0.0104, 0.4238], ["Si", 0.7234, 0.2154, 0.4249], ["Si", 0.4837, 0.4887, 0.4216], ["Si", 0.7513, 0.7953, 0.4267], ["Si", 0.1311, 0.3555, 0.3782], ["Si", 0.3711, 0.1253, 0.3863], ["Si", 0.1174, 0.8725, 0.3849], ["Si", 0.367, 0.6203, 0.3791], ["Si", 0.625, 0.371, 0.3835], ["Si", 0.8627, 0.1216, 0.3771], ["Si", 0.6187, 0.8811, 0.3777], ["Si", 0.8579, 0.6404, 0.3852], ["Si", 0.9966, 0.2424, 0.3366], ["Si", 0.2467, 0.9991, 0.3419], ["Si", 0.9958, 0.7498, 0.34], ["Si", 0.2448, 0.4972, 0.337], ["Si", 0.4975, 0.2475, 0.3403], ["Si", 0.745, 0.9972, 0.3352], ["Si", 0.4957, 0.7474, 0.3384], ["Si", 0.7487, 0.4999, 0.3412], ["Si", 0.125, 0.125, 0.2958], ["Si", 0.375, 0.375, 0.2958], ["Si", 0.125, 0.625, 0.2958], ["Si", 0.375, 0.875, 0.2958], ["Si", 0.625, 0.125, 0.2958], ["Si", 0.875, 0.375, 0.2958], ["Si", 0.625, 0.625, 0.2958], ["Si", 0.875, 0.875, 0.2958], ["Si", 0.0, 0.0, 0.2536], ["Si", 0.25, 0.25, 0.2536], ["Si", 0.0, 0.5, 0.2536], ["Si", 0.25, 0.75, 0.2536], ["Si", 0.5, 0.0, 0.2536], ["Si", 0.75, 0.25, 0.2536], ["Si", 0.5, 0.5, 0.2536], ["Si", 0.75, 0.75, 0.2536], ["Si", 0.125, 0.375, 0.2113], ["Si", 0.375, 0.125, 0.2113], ["Si", 0.125, 0.875, 0.2113], ["Si", 0.375, 0.625, 0.2113], ["Si", 0.625, 0.375, 0.2113], ["Si", 0.875, 0.125, 0.2113], ["Si", 0.625, 0.875, 0.2113], ["Si", 0.875, 0.625, 0.2113], ["Si", 0.0, 0.25, 0.169], ["Si", 0.25, 0.0, 0.169], ["Si", 0.0, 0.75, 0.169], ["Si", 0.25, 0.5, 0.169], ["Si", 0.5, 0.25, 0.169], ["Si", 0.75, 0.0, 0.169], ["Si", 0.5, 0.75, 0.169], ["Si", 0.75, 0.5, 0.169], ["Si", 0.125, 0.125, 0.1268], ["Si", 0.375, 0.375, 0.1268], ["Si", 0.125, 0.625, 0.1268], ["Si", 0.375, 0.875, 0.1268], ["Si", 0.625, 0.125, 0.1268], ["Si", 0.875, 0.375, 0.1268], ["Si", 0.625, 0.625, 0.1268], ["Si", 0.875, 0.875, 0.1268], ["Si", 0.0018, 0.9975, 0.083], ["Si", 0.246, 0.2586, 0.0837], ["Si", 0.0004, 0.5015, 0.0826], ["Si", 0.254, 0.7518, 0.0825], ["Si", 0.4978, 0.0023, 0.0854], ["Si", 0.7503, 0.2502, 0.0841], ["Si", 0.499, 0.5016, 0.0834], ["Si", 0.75, 0.7517, 0.0824], ["Si", 0.1256, 0.3807, 0.0376], ["Si", 0.3764, 0.1329, 0.0445], ["Si", 0.1353, 0.8828, 0.0388], ["Si", 0.3822, 0.6287, 0.0394], ["Si", 0.6276, 0.3797, 0.0415], ["Si", 0.8779, 0.1265, 0.0418], ["Si", 0.6211, 0.8816, 0.0424], ["Si", 0.8774, 0.6284, 0.0388], ["Si", 0.9917, 0.2535, 0.9962], ["Si", 0.2305, 0.0495, 0.9994], ["Si", 0.0315, 0.7318, 0.999], ["Si", 0.2411, 0.5243, 0.9946], ["Si", 0.5203, 0.2323, 0.0017], ["Si", 0.7311, 0.0225, 0.0003], ["Si", 0.5014, 0.7646, 0.9961], ["Si", 0.7764, 0.4745, 0.998], ["O", 0.0355, 0.2756, 0.532], ["In", 0.7812, 0.8358, 0.5232], ["In", 0.3434, 0.3637, 0.805], ["O", 0.679, 0.3132, 0.8955], ["In", 0.9919, 0.2706, 0.4692], ["O", 0.0597, 0.9768, 0.6264], ["O", 0.8254, 0.6039, 0.8761], ["O", 0.6358, 0.4589, 0.7269], ["O", 0.136, 0.173, 0.6913], ["O", 0.0195, 0.3988, 0.4126], ["O", 0.7272, 0.5002, 0.9498], ["O", 0.9991, 0.5223, 0.5486], ["O", 0.6271, 0.0206, 0.7995], ["Si", 0.7185, 0.4256, 0.7686], ["In", 0.7785, 0.6901, 0.8155], ["O", 0.4365, 0.7461, 0.6212], ["Si", 0.3334, 0.8958, 0.9263], ["O", 0.8321, 0.0602, 0.631], ["In", 0.6554, 0.0706, 0.6581], ["O", 0.8959, 0.7008, 0.5025], ["O", 0.8611, 0.8959, 0.4401], ["O", 0.8551, 0.8393, 0.7725], ["In", 0.7959, 0.0388, 0.7679], ["O", 0.1714, 0.3713, 0.8304], ["O", 0.8566, 0.3389, 0.6758], ["O", 0.3296, 0.0033, 0.6542], ["O", 0.961, 0.228, 0.9431], ["O", 0.6678, 0.9795, 0.7145], ["In", 0.5222, 0.4219, 0.9196], ["O", 0.5461, 0.0637, 0.6065], ["In", 0.0206, 0.4366, 0.7983], ["O", 0.5473, 0.2899, 0.5381], ["O", 0.6722, 0.992, 0.5317], ["O", 0.3076, 0.0315, 0.9546], ["O", 0.6359, 0.7407, 0.6655], ["O", 0.3099, 0.9991, 0.881], ["O", 0.1974, 0.2871, 0.4721], ["In", 0.2998, 0.0041, 0.8149], ["In", 0.7673, 0.7999, 0.713], ["In", 0.0286, 0.6437, 0.8758], ["O", 0.1908, 0.2343, 0.9162], ["In", 0.7745, 0.7137, 0.6161], ["O", 0.656, 0.7554, 0.5676], ["In", 0.5524, 0.9209, 0.8563], ["O", 0.4235, 0.824, 0.6992], ["O", 0.7885, 0.126, 0.8539], ["In", 0.3178, 0.6719, 0.5761], ["O", 0.6193, 0.2565, 0.6548], ["O", 0.4538, 0.5889, 0.6905], ["O", 0.8597, 0.4588, 0.7579], ["O", 0.8782, 0.3669, 0.993], ["O", 0.4375, 0.8177, 0.8969], ["In", 0.3884, 0.6675, 0.8565], ["In", 0.476, 0.2562, 0.601], ["In", 0.5031, 0.3829, 0.6874], ["O", 0.1118, 0.4633, 0.6617], ["O", 0.395, 0.349, 0.8758], ["O", 0.3781, 0.3739, 0.7394], ["O", 0.0238, 0.477, 0.9074], ["O", 0.6719, 0.7783, 0.4693], ["O", 0.3972, 0.838, 0.9711], ["In", 0.0443, 0.7744, 0.7702], ["In", 0.2233, 0.3321, 0.538], ["O", 0.9452, 0.0693, 0.5598], ["O", 0.5335, 0.5815, 0.8887], ["O", 0.2021, 0.8243, 0.9265], ["In", 0.6942, 0.176, 0.5268], ["In", 0.7548, 0.3907, 0.6235], ["O", 0.4403, 0.6036, 0.5319], ["O", 0.8678, 0.5525, 0.6313], ["O", 0.7738, 0.9885, 0.953], ["O", 0.8837, 0.8517, 0.5812], ["In", 0.2075, 0.4239, 0.8951], ["O", 0.1158, 0.61, 0.4349], ["O", 0.874, 0.8136, 0.6614], ["O", 0.2443, 0.4857, 0.5731], ["O", 0.9443, 0.1438, 0.7905], ["O", 0.3857, 0.3821, 0.4372], ["O", 0.7604, 0.513, 0.5351], ["O", 0.9814, 0.7913, 0.9553], ["Si", 0.8908, 0.5607, 0.5182], ["In", 0.5999, 0.1989, 0.8314], ["In", 0.7237, 0.135, 0.9175], ["O", 0.4015, 0.1733, 0.8168], ["Si", 0.0654, 0.1546, 0.9155], ["O", 0.6172, 0.1158, 0.4396], ["O", 0.631, 0.1352, 0.9871], ["In", 0.9602, 0.4907, 0.7008], ["O", 0.9852, 0.6323, 0.8099], ["Si", 0.9283, 0.9799, 0.6011], ["O", 0.5419, 0.5649, 0.4591], ["Si", 0.9152, 0.1906, 0.8376], ["O", 0.0136, 0.6807, 0.7149], ["O", 0.3911, 0.5591, 0.8022], ["O", 0.1318, 0.94, 0.7903], ["O", 0.1217, 0.151, 0.994], ["O", 0.4612, 0.9309, 0.4615], ["In", 0.0889, 0.06, 0.7427], ["O", 0.0097, 0.8302, 0.8757], ["O", 0.2179, 0.607, 0.8712], ["O", 0.2885, 0.7536, 0.466], ["O", 0.6928, 0.8007, 0.8607], ["O", 0.4246, 0.8529, 0.8112], ["In", 0.6817, 0.6814, 0.9123], ["O", 0.6711, 0.5325, 0.8011], ["In", 0.2097, 0.1261, 0.628], ["O", 0.3588, 0.2994, 0.6538], ["O", 0.1743, 0.8896, 0.7062], ["O", 0.3557, 0.0113, 0.7402], ["In", 0.5787, 0.4851, 0.541], ["O", 0.5536, 0.0918, 0.8868], ["Si", 0.3163, 0.9361, 0.6978], ["O", 0.0875, 0.3941, 0.7412], ["In", 0.0736, 0.5313, 0.6049], ["O", 0.9169, 0.0447, 0.7161], ["In", 0.0671, 0.7966, 0.6609], ["O", 0.792, 0.2426, 0.4705], ["O", 0.131, 0.6253, 0.9862], ["In", 0.9471, 0.1784, 0.67], ["O", 0.0391, 0.2356, 0.6119], ["O", 0.8998, 0.34, 0.8396], ["In", 0.3699, 0.1707, 0.9035], ["In", 0.271, 0.9599, 0.4966], ["O", 0.5769, 0.4428, 0.6065], ["O", 0.3034, 0.4779, 0.9518], ["In", 0.2247, 0.3553, 0.6992], ["O", 0.3009, 0.1946, 0.575], ["O", 0.467, 0.2725, 0.956], ["In", 0.4771, 0.7372, 0.4857], ["O", 0.6155, 0.7134, 0.9698], ["O", 0.6266, 0.7486, 0.7572], ["Si", 0.958, 0.2157, 0.5699], ["Si", 0.0607, 0.8697, 0.9202], ["In", 0.5215, 0.9147, 0.7559], ["O", 0.8172, 0.2691, 0.5724], ["O", 0.6869, 0.2863, 0.7833], ["In", 0.8442, 0.4211, 0.8994], ["O", 0.3845, 0.8391, 0.5404], ["O", 0.0263, 0.1481, 0.867], ["O", 0.9299, 0.4807, 0.4742], ["O", 0.0576, 0.0137, 0.9304], ["Si", 0.4868, 0.718, 0.6671], ["In", 0.514, 0.5909, 0.7561], ["O", 0.1551, 0.7055, 0.6128], ["O", 0.0199, 0.0872, 0.4555], ["In", 0.5303, 0.9004, 0.5755]]}, "structure_after_r2scan": {"lattice_angstrom": [[10.88, 0.0, 0.0], [0.0, 10.88, 0.0], [0.0, 0.0, 32.18]], "sites_fractional": [["Si", 0.9733, 0.9875, 0.4213], ["Si", 0.2821, 0.2852, 0.4258], ["Si", 0.9897, 0.5345, 0.4314], ["Si", 0.224, 0.7114, 0.4239], ["Si", 0.5183, 0.0089, 0.424], ["Si", 0.726, 0.2119, 0.4255], ["Si", 0.4856, 0.4885, 0.4181], ["Si", 0.7582, 0.7915, 0.4266], ["Si", 0.1334, 0.3537, 0.3772], ["Si", 0.3747, 0.1243, 0.3859], ["Si", 0.1221, 0.8696, 0.3848], ["Si", 0.3659, 0.6195, 0.3774], ["Si", 0.6289, 0.3676, 0.383], ["Si", 0.8655, 0.1182, 0.3776], ["Si", 0.6218, 0.8782, 0.3788], ["Si", 0.8613, 0.6372, 0.3854], ["Si", 0.996, 0.2415, 0.3365], ["Si", 0.2482, 0.9986, 0.3416], ["Si", 0.9973, 0.7492, 0.3402], ["Si", 0.2434, 0.4961, 0.3364], ["Si", 0.499, 0.2467, 0.3399], ["Si", 0.7447, 0.9964, 0.3354], ["Si", 0.4964, 0.7477, 0.3383], ["Si", 0.7504, 0.4992, 0.341], ["Si", 0.125, 0.125, 0.2958], ["Si", 0.375, 0.375, 0.2958], ["Si", 0.125, 0.625, 0.2958], ["Si", 0.375, 0.875, 0.2958], ["Si", 0.625, 0.125, 0.2958], ["Si", 0.875, 0.375, 0.2958], ["Si", 0.625, 0.625, 0.2958], ["Si", 0.875, 0.875, 0.2958], ["Si", 0.0, 0.0, 0.2536], ["Si", 0.25, 0.25, 0.2536], ["Si", 0.0, 0.5, 0.2536], ["Si", 0.25, 0.75, 0.2536], ["Si", 0.5, 0.0, 0.2536], ["Si", 0.75, 0.25, 0.2536], ["Si", 0.5, 0.5, 0.2536], ["Si", 0.75, 0.75, 0.2536], ["Si", 0.125, 0.375, 0.2113], ["Si", 0.375, 0.125, 0.2113], ["Si", 0.125, 0.875, 0.2113], ["Si", 0.375, 0.625, 0.2113], ["Si", 0.625, 0.375, 0.2113], ["Si", 0.875, 0.125, 0.2113], ["Si", 0.625, 0.875, 0.2113], ["Si", 0.875, 0.625, 0.2113], ["Si", 0.0, 0.25, 0.169], ["Si", 0.25, 0.0, 0.169], ["Si", 0.0, 0.75, 0.169], ["Si", 0.25, 0.5, 0.169], ["Si", 0.5, 0.25, 0.169], ["Si", 0.75, 0.0, 0.169], ["Si", 0.5, 0.75, 0.169], ["Si", 0.75, 0.5, 0.169], ["Si", 0.125, 0.125, 0.1268], ["Si", 0.375, 0.375, 0.1268], ["Si", 0.125, 0.625, 0.1268], ["Si", 0.375, 0.875, 0.1268], ["Si", 0.625, 0.125, 0.1268], ["Si", 0.875, 0.375, 0.1268], ["Si", 0.625, 0.625, 0.1268], ["Si", 0.875, 0.875, 0.1268], ["Si", 0.0032, 0.9959, 0.0835], ["Si", 0.2476, 0.2565, 0.0846], ["Si", 0.0025, 0.4999, 0.0837], ["Si", 0.2553, 0.7498, 0.0828], ["Si", 0.4997, 0.0003, 0.086], ["Si", 0.7509, 0.2492, 0.0841], ["Si", 0.5008, 0.4997, 0.0836], ["Si", 0.7496, 0.7516, 0.0834], ["Si", 0.1281, 0.3784, 0.0394], ["Si", 0.3777, 0.131, 0.0461], ["Si", 0.1362, 0.8804, 0.0394], ["Si", 0.3827, 0.625, 0.04], ["Si", 0.6297, 0.3798, 0.0411], ["Si", 0.8782, 0.1231, 0.0427], ["Si", 0.6216, 0.8789, 0.0429], ["Si", 0.8805, 0.6297, 0.0417], ["Si", 0.9946, 0.2494, 0.9982], ["Si", 0.2325, 0.0462, 0.0012], ["Si", 0.033, 0.7277, 0.0007], ["Si", 0.2413, 0.5195, 0.9961], ["Si", 0.5207, 0.2294, 0.0034], ["Si", 0.7316, 0.0191, 0.0014], ["Si", 0.5016, 0.761, 0.9974], ["Si", 0.7869, 0.4766, 0.0007], ["O", 0.0509, 0.2473, 0.5303], ["In", 0.7935, 0.8204, 0.524], ["In", 0.3471, 0.3577, 0.8056], ["O", 0.6887, 0.3161, 0.9088], ["In", 0.9975, 0.2642, 0.4682], ["O", 0.0714, 0.9445, 0.6252], ["O", 0.8325, 0.5945, 0.8769], ["O", 0.6564, 0.4535, 0.7222], ["O", 0.1644, 0.1561, 0.6866], ["O", 0.0233, 0.3961, 0.4121], ["O", 0.7536, 0.5162, 0.9531], ["O", 0.0323, 0.4972, 0.5457], ["O", 0.6407, 0.9999, 0.7985], ["Si", 0.7317, 0.4119, 0.7646], ["In", 0.7841, 0.671, 0.8172], ["O", 0.4493, 0.7275, 0.6165], ["Si", 0.3316, 0.8889, 0.9277], ["O", 0.8521, 0.0383, 0.6335], ["In", 0.6758, 0.0613, 0.6586], ["O", 0.914, 0.6857, 0.5071], ["O", 0.8693, 0.8898, 0.4405], ["O", 0.8595, 0.8112, 0.7718], ["In", 0.8176, 0.0124, 0.767], ["O", 0.1765, 0.3608, 0.8323], ["O", 0.8786, 0.3176, 0.6756], ["O", 0.3468, 0.9876, 0.6459], ["O", 0.9627, 0.2247, 0.9457], ["O", 0.6848, 0.9678, 0.7147], ["In", 0.5201, 0.4128, 0.9205], ["O", 0.5641, 0.0339, 0.6081], ["In", 0.0279, 0.4147, 0.7976], ["O", 0.5737, 0.2935, 0.5503], ["O", 0.6849, 0.9785, 0.5334], ["O", 0.3095, 0.0254, 0.9568], ["O", 0.6458, 0.7368, 0.6611], ["O", 0.3043, 0.9929, 0.8839], ["O", 0.2043, 0.2816, 0.4701], ["In", 0.2946, 0.9945, 0.8191], ["In", 0.7639, 0.7796, 0.7128], ["In", 0.035, 0.6349, 0.8758], ["O", 0.1885, 0.2243, 0.9158], ["In", 0.7854, 0.6755, 0.6171], ["O", 0.669, 0.7238, 0.5657], ["In", 0.5582, 0.9114, 0.857], ["O", 0.4375, 0.8117, 0.6938], ["O", 0.7738, 0.1315, 0.8559], ["In", 0.3264, 0.6561, 0.5716], ["O", 0.6456, 0.2465, 0.6442], ["O", 0.4659, 0.5788, 0.6861], ["O", 0.8763, 0.437, 0.7553], ["O", 0.8863, 0.3667, 0.9961], ["O", 0.437, 0.8147, 0.8979], ["In", 0.3957, 0.6607, 0.8586], ["In", 0.4803, 0.2114, 0.6019], ["In", 0.5482, 0.4027, 0.6721], ["O", 0.1402, 0.4334, 0.661], ["O", 0.3955, 0.3381, 0.8771], ["O", 0.4011, 0.3837, 0.7422], ["O", 0.0322, 0.4736, 0.911], ["O", 0.6851, 0.7715, 0.4704], ["O", 0.3948, 0.8305, 0.9723], ["In", 0.0512, 0.7501, 0.77], ["In", 0.2354, 0.3161, 0.5353], ["O", 0.9592, 0.039, 0.5598], ["O", 0.5385, 0.5757, 0.8929], ["O", 0.2003, 0.8171, 0.9281], ["In", 0.6992, 0.1652, 0.527], ["In", 0.7964, 0.3691, 0.6193], ["O", 0.458, 0.5869, 0.5299], ["O", 0.9095, 0.5295, 0.6302], ["O", 0.771, 0.9854, 0.9538], ["O", 0.8834, 0.8281, 0.5844], ["In", 0.211, 0.4158, 0.8963], ["O", 0.1188, 0.6069, 0.4364], ["O", 0.8867, 0.7713, 0.665], ["O", 0.2692, 0.4634, 0.5724], ["O", 0.9347, 0.1376, 0.7934], ["O", 0.3897, 0.3847, 0.4373], ["O", 0.7905, 0.4936, 0.5431], ["O", 0.9793, 0.785, 0.9571], ["Si", 0.9144, 0.544, 0.5208], ["In", 0.5972, 0.1771, 0.8233], ["In", 0.7133, 0.1314, 0.9189], ["O", 0.4027, 0.1634, 0.8129], ["Si", 0.0618, 0.1468, 0.9172], ["O", 0.6185, 0.1147, 0.4414], ["O", 0.6295, 0.1306, 0.9892], ["In", 0.9898, 0.4664, 0.7001], ["O", 0.9923, 0.6114, 0.8106], ["Si", 0.938, 0.9544, 0.602], ["O", 0.5495, 0.5756, 0.4513], ["Si", 0.9048, 0.1862, 0.8395], ["O", 0.0547, 0.6507, 0.7153], ["O", 0.4053, 0.5498, 0.8062], ["O", 0.1441, 0.9124, 0.7881], ["O", 0.1246, 0.1483, 0.9953], ["O", 0.4652, 0.9283, 0.4621], ["In", 0.1339, 0.0349, 0.7385], ["O", 0.0093, 0.8216, 0.8773], ["O", 0.2243, 0.5992, 0.8723], ["O", 0.293, 0.75, 0.4663], ["O", 0.6918, 0.7842, 0.8606], ["O", 0.4267, 0.8517, 0.8118], ["In", 0.6917, 0.6738, 0.915], ["O", 0.6833, 0.5175, 0.7973], ["In", 0.2084, 0.0925, 0.6226], ["O", 0.3976, 0.3018, 0.6531], ["O", 0.1956, 0.8755, 0.6998], ["O", 0.3726, 0.0032, 0.7317], ["In", 0.6048, 0.4995, 0.5528], ["O", 0.5493, 0.0871, 0.8852], ["Si", 0.3355, 0.9232, 0.6903], ["O", 0.1132, 0.3684, 0.742], ["In", 0.0991, 0.5056, 0.6046], ["O", 0.9514, 0.0228, 0.7184], ["In", 0.0805, 0.7664, 0.6613], ["O", 0.7952, 0.238, 0.4712], ["O", 0.132, 0.6212, 0.9879], ["In", 0.9699, 0.1577, 0.6728], ["O", 0.0488, 0.2093, 0.6104], ["O", 0.9013, 0.3362, 0.8422], ["In", 0.37, 0.1621, 0.9062], ["In", 0.281, 0.9478, 0.4981], ["O", 0.6449, 0.4908, 0.6182], ["O", 0.3045, 0.4711, 0.9536], ["In", 0.2594, 0.3374, 0.6997], ["O", 0.3077, 0.175, 0.5737], ["O", 0.4634, 0.2647, 0.9576], ["In", 0.4859, 0.7297, 0.4836], ["O", 0.6165, 0.7138, 0.9709], ["O", 0.6172, 0.7304, 0.7538], ["Si", 0.9736, 0.186, 0.5675], ["Si", 0.059, 0.8625, 0.9219], ["In", 0.5252, 0.9018, 0.7559], ["O", 0.8351, 0.2424, 0.5699], ["O", 0.6908, 0.2754, 0.779], ["In", 0.8544, 0.4147, 0.9043], ["O", 0.3979, 0.8244, 0.5388], ["O", 0.0108, 0.1376, 0.8703], ["O", 0.9356, 0.471, 0.4745], ["O", 0.057, 0.0063, 0.933], ["Si", 0.4991, 0.7066, 0.663], ["In", 0.5127, 0.5615, 0.7542], ["O", 0.1712, 0.6837, 0.6111], ["O", 0.0254, 0.0808, 0.4558], ["In", 0.5459, 0.8725, 0.5761]]}, "definitions": "The barrier for holes is the channel's valence edge less the insulator's, and that for electrons is the insulator's conduction edge less the channel's. By our own rule, the glass's valence edge passes over one filled level for every 20 anions, which in oxides usually puts it 0.2 to 0.7 eV under the highest, and with nitrogen can put it further. Its conduction edge passes over up to as many empty levels that are spread over fewer than ten atoms.", "notes_on_the_results": {"why_null": "Most of this design's stacks have no gap, so charge can cross their interfaces and pin the line-up. The mean barriers are left null, as are those of each stack with no gap."}, "run_times": ["r²SCAN and HSE06 on the channel's crystal in our DFT code (8 atoms): 26 s on 16 vCPUs (Intel Xeon).", "melt, quench and vibrations of the glass with PET-MAD, 6 runs (117 atoms): 1,659 to 2,165 s each on 4 vCPUs (AMD EPYC).", "r²SCAN relaxation of the glass in our DFT code, 6 runs (117 atoms): 215 to 881 s each on 16 vCPUs (AMD EPYC, Intel Xeon).", "levels of the glass in our DFT code, once with HSE06 and twice with dielectric-dependent PBE0, 6 runs (117 atoms): 331 to 595 s each on 16 vCPUs (AMD EPYC, Intel Xeon).", "melt and quench of the insulator on the channel with PET-MAD, 10 runs (234 atoms): 634 to 1,646 s each on 16 vCPUs (Intel Xeon).", "r²SCAN relaxation of the stack in our DFT code, 10 runs (234 atoms): 131 to 443 s each on 16 vCPUs (AMD EPYC, Intel Xeon)."]}